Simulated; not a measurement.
{"formula": "Ag3Bi3TiS8", "space_group": "R-3m", "property": "infrared spectrum", "method": {"name": "r²SCAN, from the harmonic vibrations at Γ and the Born charges", "program": "dft", "known_error": "In our tests of r²SCAN on 200 measured infrared and Raman lines of 41 crystals, half of the frequencies were within 1.6% and nine in ten within 7%, soft ones worst, but no intensity was compared with a measurement."}, "notes": ["By symmetry, the optical modes are 3A1g + 4Eg, seen in Raman spectra alone; 7A2u + 10Eu, seen in infrared spectra alone; and 3A1u + A2g, seen in neither.", "Only a few kinds of bond are examined in naming a mode's motion, so it may also stretch others.", "The lines are at their harmonic, transverse frequencies, and a negative one is imaginary. Stability away from Γ wasn't calculated. Intensities are areas, averaged over directions and for a mole of the formula as it's written. A relative one has the largest as 100, and is null where symmetry forbids the line. Brackets give the direction of the field that is absorbed. Only the main shares of the kinetic energy are given.", "The values leave out spin–orbit coupling.", "The remaining notes are on the crystal's structure and ground state.", "r²SCAN puts Cu's and Ag's filled d levels too high, so such a compound's gap is typically 0.6 to 1.1 eV too narrow, and can close."], "caution": "Some of these results are doubtful; see the notes after them.", "structure": {"cell": {"a": 7.88, "c": 19.103}, "sites": [["Ag", "9d", 0.5, 0, 0.5], ["Bi", "9e", 0.5, 0, 0], ["Ti", "3a", 0, 0, 0], ["S", "6c", 0, 0, 0.2455], ["S", "18h", 0.1483, 0.8517, 0.0756]], "relaxed_in": "r²SCAN", "starting_structure": "a calculated one from the Alexandria database"}, "values": {"infrared_active_lines": 17, "strongest_line_cm-1": null, "as_calculated_for_the_unstable_structure": {"strongest_line_cm-1": null, "its_intensity_km_per_mol": null, "total_intensity_km_per_mol": 16274, "highest_polar_longitudinal_frequency_cm-1": 278, "lines": [{"frequency_cm-1": -44, "symmetry": "Eu (⊥ c)", "relative_intensity": 100, "raman_active": false, "kinetic_energy": "Bi 39%, S 39%, Ti 19%", "motion": "stretches Ti–S"}, {"frequency_cm-1": 32, "symmetry": "A1u", "relative_intensity": null, "raman_active": false, "kinetic_energy": "Ag 74%, Bi 25%"}, {"frequency_cm-1": 39, "symmetry": "Eu (⊥ c)", "relative_intensity": 7, "raman_active": false, "kinetic_energy": "Ag 56%, Bi 28%"}, {"frequency_cm-1": 48, "symmetry": "A2u (∥ c)", "relative_intensity": 0, "raman_active": false, "kinetic_energy": "Ti 48%, S 21%, Bi 16%"}, {"frequency_cm-1": 48, "symmetry": "A1u", "relative_intensity": null, "raman_active": false, "kinetic_energy": "Bi 75%, Ag 25%"}, {"frequency_cm-1": 51, "symmetry": "Eu (⊥ c)", "relative_intensity": 6, "raman_active": false, "kinetic_energy": "Ag 57%, Bi 24%, S 17%"}, {"frequency_cm-1": 60, "symmetry": "Eu (⊥ c)", "relative_intensity": 0, "raman_active": false, "kinetic_energy": "Bi 47%, Ag 46%"}, {"frequency_cm-1": 63, "symmetry": "Eu (⊥ c)", "relative_intensity": 0, "raman_active": false, "kinetic_energy": "Ag 72%"}, {"frequency_cm-1": 69, "symmetry": "Eu (⊥ c)", "relative_intensity": 23, "raman_active": false, "kinetic_energy": "Bi 62%, S 20%, Ag 16%"}, {"frequency_cm-1": 71, "symmetry": "A2u (∥ c)", "relative_intensity": 0, "raman_active": false, "kinetic_energy": "Ag 56%, Bi 35%"}, {"frequency_cm-1": 86, "symmetry": "A2u (∥ c)", "relative_intensity": 2, "raman_active": false, "kinetic_energy": "Ag 73%"}, {"frequency_cm-1": 114, "symmetry": "A2u (∥ c)", "relative_intensity": 0, "raman_active": false, "kinetic_energy": "Bi 55%, Ag 29%, S 16%"}, {"frequency_cm-1": 137, "symmetry": "Eu (⊥ c)", "relative_intensity": 0, "raman_active": false, "kinetic_energy": "S 42%, Ti 26%, Bi 19%"}, {"frequency_cm-1": 149, "symmetry": "A1u", "relative_intensity": null, "raman_active": false, "kinetic_energy": "S 99%"}, {"frequency_cm-1": 151, "symmetry": "Eu (⊥ c)", "relative_intensity": 12, "raman_active": false, "kinetic_energy": "S 85%"}, {"frequency_cm-1": 192, "symmetry": "Eg", "relative_intensity": null, "raman_active": true, "kinetic_energy": "S 100%"}, {"frequency_cm-1": 199, "symmetry": "A2u (∥ c)", "relative_intensity": 3, "raman_active": false, "kinetic_energy": "S 84%"}, {"frequency_cm-1": 199, "symmetry": "A2g", "relative_intensity": null, "raman_active": false, "kinetic_energy": "S 100%"}, {"frequency_cm-1": 201, "symmetry": "Eu (⊥ c)", "relative_intensity": 4, "raman_active": false, "kinetic_energy": "S 80%"}, {"frequency_cm-1": 204, "symmetry": "A1g", "relative_intensity": null, "raman_active": true, "kinetic_energy": "S 100%"}, {"frequency_cm-1": 205, "symmetry": "Eg", "relative_intensity": null, "raman_active": true, "kinetic_energy": "S 100%"}, {"frequency_cm-1": 210, "symmetry": "A2u (∥ c)", "relative_intensity": 2, "raman_active": false, "kinetic_energy": "S 87%"}, {"frequency_cm-1": 216, "symmetry": "Eg", "relative_intensity": null, "raman_active": true, "kinetic_energy": "S 100%"}, {"frequency_cm-1": 244, "symmetry": "Eu (⊥ c)", "relative_intensity": 6, "raman_active": false, "kinetic_energy": "S 71%, Ti 19%", "motion": "stretches Ti–S"}, {"frequency_cm-1": 257, "symmetry": "A2u (∥ c)", "relative_intensity": 6, "raman_active": false, "kinetic_energy": "S 57%, Ti 33%", "motion": "stretches Ti–S"}, {"frequency_cm-1": 267, "symmetry": "Eg", "relative_intensity": null, "raman_active": true, "kinetic_energy": "S 100%"}, {"frequency_cm-1": 267, "symmetry": "A1g", "relative_intensity": null, "raman_active": true, "kinetic_energy": "S 100%"}, {"frequency_cm-1": 282, "symmetry": "A1g", "relative_intensity": null, "raman_active": true, "kinetic_energy": "S 100%", "motion": "stretches Ti–S"}]}}, "ground_state": {"method": "r²SCAN", "program": "dft", "energy_above_hull_meV_per_atom": 30, "magnetic_order": "none"}, "notes_on_the_results": {"notes": ["The mode at 44i cm⁻¹ would give the strongest line if its frequency were real. No line or strength counts as a value, since the structure is unstable.", "The Born charges, as means over directions and each element's atoms, are 1.78 for Ag, 5.48 for Bi, 7.00 for Ti and −3.60 for S. A line's dipole needn't follow from the mean Born charges, since their principal values run from 2.11 to 8.53 for Bi, from 2.22 to 9.38 for Ti and from −5.43 to −1.68 for S.", "An imaginary frequency means that in r²SCAN the crystal would distort along that vibration. Moving the atoms along the vibration at 44i cm⁻¹ would lower the space group to Cm or C2, or further, depending on how its components are combined."]}, "run_times": {"this_property": ["r²SCAN DFPT Γ-point phonons, permittivity and Born charges with their ground state (15 atoms, 5×5×5 k-mesh, 7×7×7 k-mesh for the density and further k-points of its own for the field's response): 3.1 min on 16 vCPUs (Intel Xeon).", "r²SCAN DFPT Γ-point phonons with their ground state (15 atoms, 8×8×8 k-mesh): 7.2 min on 16 vCPUs (Intel Xeon).", "Together these used 2.7 vCPU-hours."]}}